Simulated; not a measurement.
{"formula": "Ba2InUS6", "space_group": "P2_1/c", "property": "magnetic ordering temperature, exchange couplings and magnons", "method": {"name": "r²SCAN+rVV10 fit to collinear orders' energies, with a classical Monte Carlo", "program": "The DFT code and UppASD 6.0.2", "known_error": "Our tests had too few crystals with such spins to give its error."}, "notes": ["These values belong to the calculated collinear order, which may well not be the real one, and another order would have others.", "The couplings are from the energies of collinear orders, with the relaxed crystal held. 13 runs were made, in cells of up to 40 atoms. The k-meshes have 12 to 24 points.", "The Curie–Weiss temperature is much rougher than an ordering temperature, and can have the wrong sign where couplings compete.", "With the same couplings, quantum spins S would have mean-field and Curie–Weiss temperatures (S + 1)/S times as large as these classical ones.", "The remaining notes are on the crystal's structure and ground state.", "A partly filled 5f shell has several states in r²SCAN, and a calculation can end in one that is up to 0.1 eV per atom above the lowest, with another gap and another ranking of the magnetic orders.", "The ground state's moments on uranium are the spins alone, without the orbital moments that spin–orbit coupling brings. The real moments on uranium, and their order, may be quite different, or they may vanish.", "r²SCAN puts the filled 5f levels of uranium too high and the empty ones too low, so the real gap may be much wider than r²SCAN's.", "With spin–orbit coupling a gap in r²SCAN+rVV10 is usually too narrow, so it needn't be nearer the real one than the gap without.", "r²SCAN+rVV10 can choose the wrong magnetic order, or give one to a crystal that really has none."], "caution": "Some of these results are doubtful; see the notes after them.", "structure": {"cell": {"a": 7.095, "b": 7.252, "c": 12.356, "beta": 124.79}, "sites": [["Ba", "4e", 0.2339, 0.0569, 0.7482], ["In", "2a", 0, 0, 0], ["U", "2d", 0.5, 0, 0.5], ["S", "4e", 0.1676, 0.2049, 0.4621], ["S", "4e", 0.2585, 0.7056, 0.4622], ["S", "4e", 0.3238, 0.0076, 0.2501]], "relaxed_in": "r²SCAN+rVV10", "starting_structure": "a calculated one from the Alexandria database"}, "values": {"neel_temperature_K": null}, "ground_state": {"method": "r²SCAN+rVV10", "program": "dft", "energy_above_hull_meV_per_atom": 0, "magnetic_order": "antiferromagnetic"}, "notes_on_the_results": {"notes": ["Because of the f moments of U, none of the figures below is given as a value.", "They are fitted to E = −Σ J e·e over pairs of unit vectors, so a positive J favours parallel spins. There are 4 couplings, out to 7.3 Å, which take in those of longer bonds. The fit misses the energies by 0.04 meV per spin, where those energies span 4.8 meV per spin. The spins are U 1.0 μB, by the orders' net moments. Spin–orbit coupling is left out, and the functional describes the f moments of U badly, so what follows may be far from the truth.", "The chief couplings in meV, each with the first atom's number of such neighbours and how their spins lie: U–U −0.42 (2 at 7.09 Å, parallel), −0.61 (4 at 7.16 Å, opposed), −0.58 (4 at 7.19 Å, opposed), −0.68 (2 at 7.25 Å, parallel).", "All of one atom's couplings add up to: U +2.56 meV. In such a sum each counts as positive where it favours this order. In the model, parallel spins lie 4.8 meV per spin above this order, with the structure held.", "Cooled in UppASD, the model ends in a spiral or canted state, 0.02 meV per spin below this order. That gain is only 1.7% of the cooled state's energy. In that state the U–U pairs at 7.16 Å that are opposed in this order have a mean cosine of −0.89, and the U–U pairs at 7.25 Å that are parallel in this order have a mean cosine of +0.57. That is so near to this order that it counts as the same.", "In a classical Monte Carlo (UppASD) it orders at 4.6 K, against 10 K in mean field. Couplings that oppose this order cancel 46% of those that favour it. The Monte Carlo's figure is sensitive to errors in that share. The Curie–Weiss temperature is −27 K for these classical spins.", "Since this order isn't stable in the model, it has no magnons."]}, "run_times": {"this_property": ["r²SCAN+rVV10 single point, 13 runs (spin-polarised): from 7 s (20 atoms, 24 k-points) to 71 s (40 atoms, 12 k-points) on 16 vCPUs, summing to 5.9 min.", "UppASD, classical Heisenberg Monte Carlo temperature scan with the model's ground state (2 spins and 12 couplings per cell, supercells of some thousands of spins): 43 s on 16 vCPUs (AMD EPYC).", "Together these used 1.8 vCPU-hours."]}}